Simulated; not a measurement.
{"formula": "Sr3WO6", "space_group": "R-3", "property": "phonon spectrum", "method": {"name": "harmonic phonons by finite displacements in r²SCAN", "program": "The DFT code for the forces and phonopy 4.13 for the interpolation, with our own scripts for the force constants and sums", "known_error": "In our tests of r²SCAN on insulators without moments, the highest optical frequency at Γ, without any longitudinal shift, was typically 1.3% from the measured one (91 crystals) and the entropy at 298 K 1.2% (62), with nine in ten within about 6 and 4%, but one soft polar mode was 30% too low."}, "notes": ["The force constants are from frozen waves at 4 distinct wavevectors, on a superlattice that is at least 13 Å across.", "The LO–TO splitting is from Born charges and ε∞ found by perturbation theory with r²SCAN.", "The sums over the modes are given whether or not the crystal survives to each temperature, and leave out anharmonicity and thermal expansion.", "An instability between the calculated wavevectors could be missed, as could a weak one to a uniform strain.", "The Debye temperature is that of a Debye spectrum with the same mean frequency, and can lie far from the usual one, which rests on the sound waves.", "The dispersion's lines are in the reciprocal axes of the conventional cell, and run from Γ up to the wave that doubles the primitive cell. A point with * is interpolated, which is least sure for the lowest branches, and can make a real mode imaginary. At ζ = 0 the longitudinal modes have their shift for that direction.", "Wavevectors q are in the reciprocal axes of the conventional cell.", "The values leave out spin–orbit coupling.", "The remaining notes are on the crystal's structure and ground state.", "In a wide-gap oxide of Ti, V, Nb, Ta, Mo or W, the gap in r²SCAN is typically 0 to 15% below the measured edge of absorption, by our tests."], "values": {"has_imaginary_modes": false, "highest_frequency_cm-1": 788, "optical_frequencies_at_gamma_cm-1": [84, 84, 86, 111, 111, 124, 126, 126, 135, 135, 157, 157, 163, 173, 173, 183, 191, 192, 192, 192, 192, 220, 220, 233, 233, 236, 269, 269, 280, 299, 299, 303, 311, 334, 338, 338, 399, 405, 405, 418, 426, 427, 427, 455, 455, 493, 524, 524, 538, 550, 550, 556, 556, 613, 613, 773, 785], "frequencies_at_zone_boundary_cm-1": {"q = (1/2, 0, 1/2)": [55, 59, 64, 70, 91, 106, 108, 108, 116, 122, 123, 132, 138, 141, 146, 150, 167, 171, 173, 185, 192, 197, 205, 211, 220, 224, 226, 232, 234, 265, 277, 282, 286, 298, 309, 317, 350, 351, 363, 375, 404, 419, 427, 429, 440, 447, 454, 460, 505, 530, 532, 535, 548, 564, 580, 591, 648, 658, 774, 786], "q = (0, 1/2, 1)": [64, 69, 75, 78, 86, 91, 103, 111, 111, 122, 124, 134, 143, 144, 154, 158, 161, 173, 176, 179, 185, 186, 196, 210, 220, 224, 226, 229, 237, 261, 270, 273, 283, 291, 308, 318, 337, 351, 358, 380, 416, 420, 424, 434, 436, 451, 457, 467, 502, 528, 531, 551, 554, 559, 590, 608, 633, 657, 774, 787], "q = (0, 0, 3/2)": [75, 75, 81, 81, 89, 98, 107, 107, 119, 119, 119, 130, 134, 134, 157, 157, 165, 174, 174, 182, 185, 192, 192, 200, 221, 221, 223, 223, 233, 267, 267, 269, 282, 282, 324, 327, 358, 373, 375, 375, 395, 395, 430, 446, 446, 450, 458, 458, 535, 535, 539, 550, 550, 595, 595, 618, 619, 619, 775, 788]}, "dispersion_cm-1": {"(ζ, 0, 0)": {"ζ = 0": [0, 0, 0, 84, 84, 86, 111, 113, 124, 126, 126, 135, 135, 157, 157, 163, 173, 181, 183, 191, 192, 192, 192, 206, 220, 220, 233, 233, 236, 269, 270, 280, 299, 299, 303, 311, 334, 338, 399, 401, 405, 418, 426, 427, 427, 443, 455, 455, 493, 524, 538, 546, 550, 556, 556, 613, 613, 682, 773, 785], "ζ = 3/4*": [63, 65, 73, 82, 89, 98, 102, 108, 116, 118, 128, 133, 134, 143, 151, 153, 162, 168, 176, 180, 189, 196, 202, 203, 220, 224, 226, 227, 234, 266, 271, 273, 284, 290, 317, 321, 346, 357, 361, 383, 393, 416, 427, 437, 445, 447, 458, 459, 512, 529, 538, 540, 553, 564, 591, 604, 636, 648, 773, 787], "ζ = 3/2": [64, 69, 75, 78, 86, 91, 103, 111, 111, 122, 124, 134, 143, 144, 154, 158, 161, 173, 176, 179, 185, 186, 196, 210, 220, 224, 226, 229, 237, 261, 270, 273, 283, 291, 308, 318, 337, 351, 358, 380, 416, 420, 424, 434, 436, 451, 457, 467, 502, 528, 531, 551, 554, 559, 590, 608, 633, 657, 774, 787]}, "(ζ, ζ, 0)": {"ζ = 0": [0, 0, 0, 84, 84, 86, 111, 113, 124, 126, 126, 135, 135, 157, 157, 163, 173, 181, 183, 191, 192, 192, 192, 206, 220, 220, 233, 233, 236, 269, 270, 280, 299, 299, 303, 311, 334, 338, 399, 401, 405, 418, 426, 427, 427, 443, 455, 455, 493, 524, 538, 546, 550, 556, 556, 613, 613, 682, 773, 785], "ζ = 1/3*": [52, 62, 76, 82, 90, 97, 105, 110, 111, 121, 126, 134, 135, 142, 151, 156, 167, 172, 174, 179, 193, 196, 202, 208, 220, 222, 228, 229, 234, 265, 273, 275, 286, 295, 309, 318, 337, 355, 361, 373, 412, 421, 429, 433, 437, 447, 456, 462, 503, 528, 534, 544, 547, 562, 582, 610, 629, 664, 775, 786], "ζ = 1/2": [64, 69, 75, 78, 86, 91, 103, 111, 111, 122, 124, 134, 143, 144, 154, 158, 161, 173, 176, 179, 185, 186, 196, 210, 220, 224, 226, 229, 237, 261, 270, 273, 283, 291, 308, 318, 337, 351, 358, 380, 416, 420, 424, 434, 436, 451, 457, 467, 502, 528, 531, 551, 554, 559, 590, 608, 633, 657, 774, 787]}, "(0, 0, ζ)": {"ζ = 0": [0, 0, 0, 84, 84, 86, 111, 111, 124, 126, 126, 135, 135, 157, 157, 166, 173, 173, 183, 192, 192, 192, 192, 211, 220, 220, 233, 233, 236, 269, 269, 280, 299, 299, 304, 312, 338, 338, 394, 405, 405, 417, 418, 426, 427, 427, 455, 455, 509, 524, 524, 550, 550, 556, 556, 613, 613, 682, 773, 785], "ζ = 3/4*": [45, 45, 71, 88, 90, 90, 104, 104, 119, 121, 121, 134, 136, 143, 143, 167, 167, 170, 170, 178, 192, 200, 200, 202, 224, 224, 226, 226, 236, 272, 273, 273, 289, 289, 313, 319, 352, 352, 362, 397, 399, 399, 425, 438, 438, 443, 458, 458, 515, 526, 526, 546, 546, 570, 570, 624, 624, 652, 771, 787], "ζ = 3/2": [75, 75, 81, 81, 89, 98, 107, 107, 119, 119, 119, 130, 134, 134, 157, 157, 165, 174, 174, 182, 185, 192, 192, 200, 221, 221, 223, 223, 233, 267, 267, 269, 282, 282, 324, 327, 358, 373, 375, 375, 395, 395, 430, 446, 446, 450, 458, 458, 535, 535, 539, 550, 550, 595, 595, 618, 619, 619, 775, 788]}}, "density_of_states": {"bin_width_cm-1": 40, "percent_of_modes": [1, 5, 10, 11, 11, 11, 5, 6, 4, 4, 7, 6, 2, 7, 3, 3, 2, 0, 0, 3]}, "mean_frequency_cm-1": 310, "mean_frequency_by_element_cm-1": {"Sr": 151, "W": 185, "O": 410}, "debye_temperature_of_the_mean_frequency_K": 594, "widest_gap_cm-1": 89, "branch_groups": [{"branches": 29, "range_cm-1": [0, 237], "kinetic_energy_percent": {"Sr": 60, "O": 24, "W": 16}}, {"branches": 7, "range_cm-1": [261, 327], "kinetic_energy_percent": {"O": 93}}, {"branches": 12, "range_cm-1": [334, 467], "kinetic_energy_percent": {"O": 90}}, {"branches": 10, "range_cm-1": [493, 682], "kinetic_energy_percent": {"O": 97}}, {"branches": 1, "range_cm-1": [771, 776], "kinetic_energy_percent": {"O": 100}}, {"branches": 1, "range_cm-1": [785, 788], "kinetic_energy_percent": {"O": 100}}], "zero_point_energy_meV_per_atom": 57.6, "vibrational_free_energy_meV_per_atom": {"50 K": 57, "100 K": 55, "200 K": 44, "298 K": 24, "600 K": -74, "1000 K": -260}, "vibrational_entropy_J_per_K_mol_atoms": {"50 K": 1.8, "100 K": 6.3, "200 K": 15.5, "298 K": 22.9, "600 K": 38.3, "1000 K": 50.6}, "isochoric_heat_capacity_J_per_K_mol_atoms": {"50 K": 3.9, "100 K": 9.6, "200 K": 16.7, "298 K": 20.2, "600 K": 23.5, "1000 K": 24.4}, "isochoric_specific_heat_at_298_K_J_per_g_K": 0.372, "mean_on_site_force_constant_N_per_m": {"Sr": 137, "W": 574, "O": 185}, "rms_displacement_along_one_axis_at_298_K_Å": {"Sr": 0.083, "W": 0.068, "O": 0.091}, "rms_displacement_along_one_axis_at_0_K_Å": {"Sr": 0.039, "W": 0.028, "O": 0.058}, "rms_displacement_by_axis_at_298_K_Å": {"Sr": {"c": 0.088, "perpendicular to c": 0.081}, "W": {"c": 0.069, "perpendicular to c": 0.067}, "O": {"c": 0.094, "perpendicular to c": 0.089}}}, "structure": {"cell": {"a": 9.828, "c": 11.479}, "sites": [["Sr", "18f", 0.0403, 0.2696, 0.2061], ["W", "3a", 0, 0, 0], ["W", "3b", 0, 0, 0.5], ["O", "18f", 0.0256, 0.1707, 0.9013], ["O", "18f", 0.0259, 0.1764, 0.4071]], "relaxed_in": "r²SCAN", "starting_structure": "a calculated one from the Alexandria database"}, "ground_state": {"method": "r²SCAN", "program": "dft", "energy_above_hull_meV_per_atom": 22, "magnetic_order": "none"}, "notes_on_the_results": {"notes": ["The optical frequencies at Γ are without the shift of the longitudinal modes, which takes none above the highest.", "The zone's boundary is listed only where a wave doubles the cell. The softest mode there has 51% of its kinetic energy on Sr, 36% on W and 14% on O.", "The remaining notes are on the crystal's structure and ground state.", "The crystal lies 22 meV per atom above another structure of this formula, one from the Materials Project in space group P1."]}, "run_times": {"this_property": ["r²SCAN single point, 23 runs (20 atoms, 32 k-points): 15 to 30 s each on 4 vCPUs (AMD EPYC), summing to 9.4 min.", "r²SCAN single point, 73 runs (40 atoms, 16 k-points): 12 to 22 s each on 16 vCPUs, summing to 20 min.", "r²SCAN DFPT permittivity and Born charges with their ground state (20 atoms, 32 k-points, further k-points of its own for the field's response): 14 s on 16 vCPUs (AMD EPYC).", "phonopy, phonon spectrum and thermal properties from given force constants (20 atoms): 6 s on 4 vCPUs (Intel Xeon).", "phonopy, phonon density of states from given force constants (20 atoms): 2 s on 4 vCPUs (Intel Xeon).", "phonopy, phonon dispersion from given force constants (20 atoms): 1 s on 4 vCPUs (Intel Xeon).", "Together these used 6.1 vCPU-hours."]}}